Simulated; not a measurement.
{"material": "CaSnO₃/K₀.₅Ag₀.₅Ta₀.₂₅Nb₀.₇₅O₃ on K₀.₅Ag₀.₅Ta₀.₂₅Nb₀.₇₅O₃(001)", "family": "junctions of perovskite oxides", "design": {"substrate": "K0.5Ag0.5Ta0.25Nb0.75O3", "face": "001", "first": "CaSnO3", "second": "K0.5Ag0.5Ta0.25Nb0.75O3"}, "junction": "CaSnO₃/K₀.₅Ag₀.₅Ta₀.₂₅Nb₀.₇₅O₃ on K₀.₅Ag₀.₅Ta₀.₂₅Nb₀.₇₅O₃(001)", "structure": "perovskite", "substrate": "K₀.₅Ag₀.₅Ta₀.₂₅Nb₀.₇₅O₃", "face": "(001)", "method": {"program": "dft", "version": "0.2.0 for most permittivities and relaxations of superlattices", "settings": "PAW at 520 eV. Each layer is relaxed in r²SCAN as a strained bulk crystal. Its band edges are those of a dielectric-dependent hybrid, which is PBE0 with its share of exact exchange set once to the inverse of the layer's electronic permittivity in r²SCAN. r²SCAN adds the shifts from a finer k-mesh and from spin–orbit coupling. The potentials at the atoms of an r²SCAN superlattice line up the two layers, whose middles are held while the interfaces relax, and the barriers are the mean of its two interfaces'."}, "check_against_measurements": {"summary": "The barrier for holes was compared with five measured junctions (Schafranek et al., 2011; Treske et al., 2015; Baniecki et al., 2017; Kim et al., 2019; Hoffmann et al., 2026), which are too few for a verdict. Two of the five are photoemission values that their authors think 0.3 and 0.4 eV too small, and two more junctions were left out since laboratories disagree. Its mean error was 0.58 eV in a value, more than the measured values' mean size of 0.34 eV, and 0.43 eV in a change between two junctions, which beats predicting no change (0.73 eV) only through one of the five. Two barriers calculated as 1.1 eV were measured as 0.16 and 0.30 eV, and one calculated as −0.54 eV as 0.15 eV. HSE06, which hadn't been chosen beforehand, did better on the same five, with 0.37 eV in a value and 0.16 eV in a change. The barrier for electrons did worse than predicting no change, with a mean error of 1.2 eV on six junctions, whose values were derived from valence offsets and gaps, or from tunnelling fits that their authors call underestimates (Kim et al., 2017 and 2019; Cho et al., 2021). Alloys and the gaps are unchecked.", "properties": {"barrier for holes": {"bar": "missed, with too few cases, an error in a change of 0.43 eV, against a bar of 0.35 and 0.73 for predicting no change, and an error in a value of 0.58 eV, against a bar of 0.17", "least_change_taken_as_resolved": "0.75 eV"}}, "failed": {"barrier for electrons": "an error in a change of 0.83 eV, against a bar of 0.13 and 0.27 for predicting no change"}}, "warnings": "An alloy is one small ordered cell, the interfaces are undoped, and the atoms don't vibrate. Whether a layer could be grown, or would relax its strain, separate or take another structure, is untested. Each bulk layer keeps a centre of inversion, so a ferroelectric is calculated unpolarised. The superlattice's free planes can polarise. In five junctions with a titanate, barring their moves in the plane changed the r²SCAN line-up by up to 0.05 eV. Relaxed in the DFT code's r²SCAN, eleven alloys' lattice constants lay from 0.1% below to 0.8% above the interpolated ones, so an alloy's strains can be out by that much. Two B cations in equal amounts are in rock-salt order, whose gap may be far from a random alloy's. The layers share an AO plane at one interface and a BO₂ plane at the other, and the barriers are the mean of the two. Those planes leave no charge even where the cations' valences differ, so any electron gas is left out.", "definitions": "The barrier for electrons is the second layer's conduction edge less the first's, and that for holes is the first's valence edge less the second's. Of the four methods, the last is the result, and the only one that the check against measurements speaks of. The substrate only sets the lattice in the plane. Strain is positive under tension, against a lattice that in an alloy is interpolated linearly between calculated ones.", "barriers_from_the_first_layer_into_the_second_eV": {"r²SCAN": {"electrons": -0.997, "holes": -0.408}, "HSE06": {"electrons": -0.939, "holes": -0.488}, "dielectric-dependent hybrid": {"electrons": -1.131, "holes": -0.997}, "that hybrid with spin–orbit coupling": {"electrons": -1.143, "holes": -1.01}}, "calculated_alignment": "straddling (type I)", "layers": [{"material": "CaSnO₃", "is_an_ordered_model_of_an_alloy": false, "strains_along_the_cell_vectors_in_the_plane_percent": [0.16, 0.16], "principal_strains_in_the_plane_percent": [0.16, 0.16], "strain_along_the_growth_percent": -0.19, "mean_bonds_A": {"Sn–O": 2.064}, "mean_B_O_B_angles_degrees": {"in the plane": 147.5, "across the plane": 145.6}, "electronic_permittivity_r2scan": 3.93, "share_of_exact_exchange": 0.254, "orbitals_of_the_edges_r2scan": {"valence": {"O 2p": 0.99, "Ca 3p": 0.005}, "conduction": {"O 2s": 0.245, "O 2p": 0.225, "Sn 5s": 0.385, "Ca 3s": 0.007, "Ca 4s": 0.138}}, "gap_eV": {"r²SCAN": 3.267, "HSE06": 4.185, "dielectric-dependent hybrid": 4.947, "that hybrid with spin–orbit coupling": 4.951}, "structure_before_relaxing_A": {"symbols": ["O", "O", "O", "O", "O", "O", "O", "O", "O", "O", "O", "O", "Sn", "Sn", "Sn", "Sn", "Ca", "Ca", "Ca", "Ca"], "cell": [[5.602, 0.0, 0.0], [0.0, 5.602, 0.0], [0.0, 0.0, 7.901374]], "positions": [[1.26045, 1.54055, -0.197552], [4.06145, 1.26045, 0.197552], [1.54055, 4.34155, -0.197552], [4.34155, 4.06145, 0.197552], [0.280075, 0.0, 1.975343], [2.520925, 2.801, 1.975343], [1.26045, 1.54055, 4.148239], [4.06145, 1.26045, 3.753135], [1.54055, 4.34155, 4.148239], [4.34155, 4.06145, 3.753135], [-0.280075, 0.0, 5.92603], [3.081075, 2.801, 5.92603], [0.0, 0.0, 0.0], [2.801, 2.801, 0.0], [0.0, 0.0, 3.950687], [2.801, 2.801, 3.950687], [2.801, 0.0, 1.975343], [0.0, 2.801, 1.975343], [2.801, 0.0, 5.92603], [0.0, 2.801, 5.92603]]}, "structure_after_relaxing_A": {"symbols": ["O", "O", "O", "O", "O", "O", "O", "O", "O", "O", "O", "O", "Sn", "Sn", "Sn", "Sn", "Ca", "Ca", "Ca", "Ca"], "cell": [[5.602, 0.0, 0.0], [0.0, 5.602, 0.0], [0.0, 0.0, 7.893846]], "positions": [[1.118971, 1.672882, 7.469981], [3.919971, 1.128118, 0.423865], [1.682029, 4.473882, 7.469981], [4.483029, 3.929118, 0.423865], [0.574509, 0.209232, 1.973461], [2.226491, 3.010232, 1.973461], [1.118971, 1.672882, 4.370788], [3.919971, 1.128118, 3.523058], [1.682029, 4.473882, 4.370788], [4.483029, 3.929118, 3.523058], [5.027491, -0.209232, 5.920384], [3.375509, 2.591768, 5.920384], [0.0, 0.0, -0.0], [2.801, 2.801, -0.0], [0.0, 0.0, 3.946923], [2.801, 2.801, 3.946923], [2.864102, -0.270322, 1.973461], [-0.063102, 2.530678, 1.973461], [2.737898, 0.270322, 5.920384], [0.063102, 3.071322, 5.920384]]}}, {"material": "K₀.₅Ag₀.₅Ta₀.₂₅Nb₀.₇₅O₃", "is_an_ordered_model_of_an_alloy": true, "strains_along_the_cell_vectors_in_the_plane_percent": [0.0, 0.0], "principal_strains_in_the_plane_percent": [0.0, 0.0], "strain_along_the_growth_percent": 0.59, "mean_bonds_A": {"Ta–O": 1.983, "Nb–O": 1.985}, "mean_B_O_B_angles_degrees": {"in the plane": 179.8, "across the plane": 179.9}, "electronic_permittivity_r2scan": 5.96, "share_of_exact_exchange": 0.168, "orbitals_of_the_edges_r2scan": {"valence": {"O 2p": 0.827, "Ag 4d": 0.171}, "conduction": {"Nb 4d": 0.988, "Ag 4d": 0.012}}, "gap_eV": {"r²SCAN": 1.862, "HSE06": 2.758, "dielectric-dependent hybrid": 2.819, "that hybrid with spin–orbit coupling": 2.798}, "structure_before_relaxing_A": {"symbols": ["O", "O", "O", "O", "O", "O", "O", "O", "O", "O", "O", "O", "Ta", "Nb", "Nb", "Nb", "K", "Ag", "K", "Ag"], "cell": [[5.602, 0.0, 0.0], [0.0, 5.602, 0.0], [0.0, 0.0, 7.922]], "positions": [[1.26045, 1.54055, -0.198061], [4.06145, 1.26045, 0.198061], [1.54055, 4.34155, -0.198061], [4.34155, 4.06145, 0.198061], [0.280085, 0.0, 1.9805], [2.520915, 2.801, 1.9805], [1.26045, 1.54055, 4.159061], [4.06145, 1.26045, 3.762939], [1.54055, 4.34155, 4.159061], [4.34155, 4.06145, 3.762939], [-0.280085, 0.0, 5.9415], [3.081085, 2.801, 5.9415], [0.0, 0.0, 0.0], [2.801, 2.801, 0.0], [0.0, 0.0, 3.961], [2.801, 2.801, 3.961], [2.801, 0.0, 1.9805], [0.0, 2.801, 1.9805], [2.801, 0.0, 5.9415], [0.0, 2.801, 5.9415]]}, "structure_after_relaxing_A": {"symbols": ["O", "O", "O", "O", "O", "O", "O", "O", "O", "O", "O", "O", "Ta", "Nb", "Nb", "Nb", "K", "Ag", "K", "Ag"], "cell": [[5.602, 0.0, 0.0], [0.0, 5.602, 0.0], [-0.000152, 0.000138, 7.968473]], "positions": [[1.403383, 1.396487, 7.970975], [4.204057, 1.40188, 8.3e-05], [1.397791, 4.200258, 7.96839], [4.198465, 4.20565, -0.002502], [-0.001425, -0.002136, 1.9903], [2.803094, 2.802377, 1.992553], [1.402332, 1.398133, 3.981695], [4.202947, 1.401596, 3.984156], [1.398901, 4.200542, 3.984317], [4.199516, 4.204005, 3.986778], [5.603273, 0.002274, 5.978173], [2.798754, 2.79976, 5.97592], [0.0, -0.0, 0.0], [2.801, 2.801, 0.0], [-7.6e-05, 6.9e-05, 3.984237], [2.800924, 2.801069, 3.984237], [2.800767, -9.9e-05, 1.995202], [-0.000119, 2.801174, 1.996404], [2.80108, 0.000236, 5.973271], [-3.3e-05, 2.800963, 5.972069]]}}], "superlattice": {"thicknesses_A": {"CaSnO₃": 21.7, "K₀.₅Ag₀.₅Ta₀.₂₅Nb₀.₇₅O₃": 25.9}, "atoms_held": [1, 3, 6, 8, 11, 14, 17, 20, 23, 26, 29, 31, 34, 36, 39, 42, 45, 48, 51, 53, 56, 59, 63, 66, 70, 73, 76, 79, 82, 85, 89, 92, 95, 98, 102, 105, 108, 111, 115, 118], "structure_before_relaxing_A": {"symbols": ["O", "O", "O", "O", "O", "O", "O", "O", "O", "O", "O", "O", "O", "O", "O", "O", "O", "O", "O", "O", "O", "O", "O", "O", "O", "O", "O", "O", "O", "O", "O", "O", "O", "Sn", "Sn", "Sn", "Sn", "Sn", "Sn", "Sn", "Sn", "Sn", "Sn", "Sn", "Ca", "Ca", "Ca", "Ca", "Ca", "Ca", "Ca", "Ca", "Ca", "Ca", "Ca", "O", "O", "O", "O", "O", "O", "O", "O", "O", "O", "O", "O", "O", "O", "O", "O", "O", "O", "O", "O", "O", "O", "O", "O", "O", "O", "O", "O", "O", "O", "O", "O", "O", "O", "O", "O", "O", "O", "O", "Ta", "Ta", "Ta", "Nb", "Nb", "Nb", "Nb", "Nb", "Nb", "Nb", "Nb", "Nb", "Nb", "K", "K", "K", "Ag", "Ag", "Ag", "K", "K", "K", "K", "Ag", "Ag", "Ag"], "cell": [[5.602, 0.0, 0.0], [0.0, 5.602, 0.0], [-0.000494, 0.000448, 47.605614]], "positions": [[1.118477, 1.67333, 47.181749], [1.118971, 1.672882, 7.469981], [1.118971, 1.672882, 15.363827], [3.919971, 1.128118, 8.317711], [3.919971, 1.128118, 16.211557], [1.681535, 4.474331, 47.181749], [1.682029, 4.473882, 7.469981], [1.682029, 4.473882, 15.363827], [4.483029, 3.929118, 8.317711], [4.483029, 3.929118, 16.211557], [0.574509, 0.209232, 1.973461], [0.574509, 0.209232, 9.867307], [0.574509, 0.209232, 17.761153], [2.226491, 3.010232, 1.973461], [2.226491, 3.010232, 9.867307], [2.226491, 3.010232, 17.761153], [1.118971, 1.672882, 4.370788], [1.118971, 1.672882, 12.264634], [1.118971, 1.672882, 20.15848], [3.919971, 1.128118, 3.523058], [3.919971, 1.128118, 11.416904], [3.919971, 1.128118, 19.31075], [1.682029, 4.473882, 4.370788], [1.682029, 4.473882, 12.264634], [1.682029, 4.473882, 20.15848], [4.483029, 3.929118, 3.523058], [4.483029, 3.929118, 11.416904], [4.483029, 3.929118, 19.31075], [5.027491, 5.392768, 5.920384], [5.027491, 5.392768, 13.81423], [3.375509, 2.591768, 5.920384], [3.375509, 2.591768, 13.81423], [3.375509, 2.591768, 21.708076], [-0.0, 0.0, 0.0], [-0.0, 5.602, 7.893846], [-0.0, 5.602, 15.787692], [2.801, 2.801, 7.893846], [2.801, 2.801, 15.787692], [-0.0, 5.602, 3.946923], [-0.0, 5.602, 11.840769], [-0.0, 5.602, 19.734615], [2.801, 2.801, 3.946923], [2.801, 2.801, 11.840769], [2.801, 2.801, 19.734615], [2.864102, 5.331678, 1.973461], [2.864102, 5.331678, 9.867307], [2.864102, 5.331678, 17.761153], [5.538898, 2.530678, 1.973461], [5.538898, 2.530678, 9.867307], [5.538898, 2.530678, 17.761153], [2.737898, 0.270322, 5.920384], [2.737898, 0.270322, 13.81423], [0.063102, 3.071322, 5.920384], [0.063102, 3.071322, 13.81423], [0.063102, 3.071322, 21.708076], [1.403497, 1.396384, 23.702697], [1.403345, 1.396522, 31.67117], [1.403193, 1.39666, 39.639643], [4.204019, 1.401915, 23.700278], [4.203867, 1.402053, 31.668751], [4.203715, 1.402191, 39.637224], [4.204057, 1.40188, 8.3e-05], [1.397905, 4.200155, 23.700112], [1.397753, 4.200293, 31.668585], [1.397601, 4.200431, 39.637058], [4.198427, 4.205685, 23.697693], [4.198275, 4.205823, 31.666166], [4.198123, 4.205961, 39.634639], [4.197971, 4.206099, 47.603112], [5.600537, 5.599899, 25.690495], [5.600385, 5.600037, 33.658968], [5.600233, 5.600175, 41.627441], [2.803056, 2.802412, 25.692748], [2.802904, 2.80255, 33.661221], [2.802752, 2.802688, 41.629694], [1.402294, 1.398168, 27.68189], [1.402142, 1.398306, 35.650363], [1.40199, 1.398444, 43.618836], [4.202909, 1.401631, 27.684351], [4.202757, 1.401769, 35.652824], [4.202605, 1.401907, 43.621297], [1.398863, 4.200577, 27.684512], [1.398711, 4.200715, 35.652985], [1.398559, 4.200853, 43.621458], [4.199478, 4.20404, 27.686973], [4.199326, 4.204178, 35.655446], [4.199174, 4.204316, 43.623919], [0.001387, 0.002171, 21.709895], [0.001235, 0.002309, 29.678368], [0.001083, 0.002447, 37.646841], [0.000931, 0.002585, 45.615314], [2.798716, 2.799795, 29.676115], [2.798564, 2.799933, 37.644588], [2.798412, 2.800071, 45.613061], [-3.8e-05, 5.602035, 23.700195], [-0.00019, 5.602173, 31.668668], [-0.000342, 5.602311, 39.637141], [2.800962, 2.801035, 23.700195], [2.80081, 2.801173, 31.668668], [2.800658, 2.801311, 39.637141], [2.801, 2.801, -0.0], [-0.000114, 5.602104, 27.684432], [-0.000266, 5.602242, 35.652905], [-0.000418, 5.60238, 43.621378], [2.800886, 2.801104, 27.684432], [2.800734, 2.801242, 35.652905], [2.800582, 2.80138, 43.621378], [2.800729, 5.601936, 25.695397], [2.800577, 5.602074, 33.66387], [2.800425, 5.602212, 41.632343], [-0.000157, 2.801209, 25.696599], [-0.000309, 2.801347, 33.665072], [5.601539, 2.801485, 41.633545], [2.801194, 5.602133, 21.704993], [2.801042, 5.602271, 29.673466], [2.80089, 0.000409, 37.641939], [2.800738, 0.000547, 45.610412], [-7.1e-05, 2.800998, 29.672264], [-0.000223, 2.801136, 37.640737], [-0.000375, 2.801274, 45.60921]]}, "structure_after_relaxing_A": {"symbols": ["O", "O", "O", "O", "O", "O", "O", "O", "O", "O", "O", "O", "O", "O", "O", "O", "O", "O", "O", "O", "O", "O", "O", "O", "O", "O", "O", "O", "O", "O", "O", "O", "O", "Sn", "Sn", "Sn", "Sn", "Sn", "Sn", "Sn", "Sn", "Sn", "Sn", "Sn", "Ca", "Ca", "Ca", "Ca", "Ca", "Ca", "Ca", "Ca", "Ca", "Ca", "Ca", "O", "O", "O", "O", "O", "O", "O", "O", "O", "O", "O", "O", "O", "O", "O", "O", "O", "O", "O", "O", "O", "O", "O", "O", "O", "O", "O", "O", "O", "O", "O", "O", "O", "O", "O", "O", "O", "O", "O", "Ta", "Ta", "Ta", "Nb", "Nb", "Nb", "Nb", "Nb", "Nb", "Nb", "Nb", "Nb", "Nb", "K", "K", "K", "Ag", "Ag", "Ag", "K", "K", "K", "K", "Ag", "Ag", "Ag"], "cell": [[5.602, 0.0, 0.0], [0.0, 5.602, 0.0], [-0.000494, 0.000448, 47.605614]], "positions": [[1.13776, 1.721539, 47.347536], [1.118971, 1.672882, 7.469981], [1.120288, 1.667302, 15.340875], [3.919971, 1.128118, 8.317711], [3.907123, 1.120869, 16.206236], [1.670909, 4.448524, 47.528087], [1.682029, 4.473882, 7.469981], [1.677712, 4.475215, 15.368434], [4.483029, 3.929118, 8.317711], [4.476586, 3.934263, 16.230786], [0.511209, 0.233114, 1.979671], [0.574509, 0.209232, 9.867307], [0.551127, 0.225101, 17.753139], [2.305973, 2.908631, 1.962618], [2.226491, 3.010232, 9.867307], [2.229798, 2.983244, 17.739695], [1.115489, 1.676291, 4.378633], [1.118971, 1.672882, 12.264634], [1.028811, 1.716312, 20.113337], [3.899517, 1.115841, 3.537018], [3.919971, 1.128118, 11.416904], [3.922721, 1.163817, 19.329482], [1.684216, 4.483442, 4.325523], [1.682029, 4.473882, 12.264634], [1.535968, 4.367351, 20.039546], [4.484012, 3.925074, 3.511079], [4.483029, 3.929118, 11.416904], [4.39939, 3.966987, 19.399784], [5.025232, 5.387447, 5.92084], [5.027491, 5.392768, 13.81423], [3.376033, 2.596603, 5.922083], [3.375509, 2.591768, 13.81423], [3.195526, 2.823623, 21.78492], [-0.01366, -0.001932, 0.000249], [0.0, 5.602, 7.893846], [-0.007359, 5.610912, 15.784879], [2.801, 2.801, 7.893846], [2.798023, 2.797437, 15.781303], [-0.017713, 5.613622, 3.950883], [0.0, 5.602, 11.840769], [-0.010677, 5.611188, 19.721023], [2.805238, 2.798945, 3.953993], [2.801, 2.801, 11.840769], [2.740453, 2.777974, 19.723085], [2.825614, 5.355965, 1.960381], [2.864102, 5.331678, 9.867307], [2.843679, 5.327122, 17.760795], [5.543282, 2.577576, 1.922642], [5.538898, 2.530678, 9.867307], [5.525557, 2.566334, 17.813981], [2.730176, 0.269747, 5.911167], [2.737898, 0.270322, 13.81423], [0.062371, 3.071102, 5.923872], [0.063102, 3.071322, 13.81423], [0.043969, 3.074803, 21.697239], [1.256381, 1.553535, 23.47321], [1.403345, 1.396522, 31.67117], [1.371368, 1.438364, 39.586815], [4.081663, 1.278619, 23.82509], [4.203867, 1.402053, 31.668751], [4.186535, 1.406534, 39.650767], [3.950136, 1.258927, 0.348554], [1.500607, 4.281286, 23.571783], [1.397753, 4.200293, 31.668585], [1.419895, 4.236458, 39.619793], [4.370218, 4.048412, 23.923512], [4.198275, 4.205823, 31.666166], [4.19921, 4.210749, 39.678217], [4.338733, 4.0254, 48.013185], [5.732386, 5.6684, 25.698376], [5.600385, 5.600037, 33.658968], [5.675568, 5.65051, 41.626237], [2.612434, 2.771702, 25.705374], [2.802904, 2.80255, 33.661221], [2.692124, 2.766202, 41.628531], [1.302735, 1.494702, 27.78904], [1.402142, 1.398306, 35.650363], [1.345996, 1.456199, 43.749391], [4.110272, 1.333672, 27.653401], [4.202757, 1.401769, 35.652824], [4.11668, 1.292004, 43.566776], [1.445474, 4.279017, 27.731566], [1.398711, 4.200715, 35.652985], [1.508062, 4.253979, 43.676603], [4.241106, 4.156266, 27.601871], [4.199326, 4.204178, 35.655446], [4.3182, 4.081471, 43.440558], [-0.262503, -0.154362, 21.807721], [-0.036075, -0.019246, 29.684833], [0.001083, 0.002447, 37.646841], [-0.166346, -0.146754, 45.57313], [2.827412, 2.817329, 29.671728], [2.798564, 2.799933, 37.644588], [3.071947, 2.848945, 45.635088], [-0.000428, 5.729299, 23.713927], [-0.00019, 5.602173, 31.668668], [0.025324, 5.561372, 39.654647], [2.858629, 2.903394, 23.710608], [2.80081, 2.801173, 31.668668], [2.815903, 2.756664, 39.62588], [2.735694, 2.821426, -0.038463], [0.124025, 5.621621, 27.698067], [-0.000266, 5.602242, 35.652905], [-0.01075, 5.727149, 43.652122], [2.921667, 2.797097, 27.682994], [2.800734, 2.801242, 35.652905], [2.830175, 2.919169, 43.587176], [2.835262, 5.599036, 25.725088], [2.800577, 5.602074, 33.66387], [2.806973, 5.614143, 41.615572], [0.091832, 2.861059, 25.747533], [-0.000309, 2.801347, 33.665072], [5.639146, 2.829987, 41.615016], [2.779209, 5.734913, 21.713475], [2.830069, 5.605096, 29.690178], [2.80089, 0.000409, 37.641939], [2.786081, 0.090936, 45.59001], [0.049129, 2.822425, 29.702109], [-0.000223, 2.801136, 37.640737], [-0.014832, 2.885723, 45.580125]]}}, "run_times": ["r²SCAN relaxation of a strained layer in the DFT code, 4 runs (20 atoms): 30 to 69 s each on 16 vCPUs (AMD EPYC, Intel Xeon).", "r²SCAN bands and permittivity of a strained layer in the DFT code, 2 runs (20 atoms): 94 to 157 s each on 16 vCPUs (AMD EPYC).", "r²SCAN, HSE06, dielectric-dependent hybrid and spin–orbit levels of a strained layer in the DFT code, 2 runs (20 atoms): 129 to 189 s each on 16 vCPUs (AMD EPYC).", "r²SCAN relaxation of the superlattice (120 atoms): 376 s on 16 vCPUs (AMD EPYC)."]}